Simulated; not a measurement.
{"pair": "K–Mn", "atomic_numbers": [19, 25], "series": ["Short-range repulsion between K and another atom", "Short-range repulsion between Mn and another atom"], "about": "The energy of two neutral atoms as they're pushed together, over that of the separate atoms in the same method. It sets how an ion scatters and slows in plasma etching, sputtering and implantation. Each value is that of the lowest electronic state found with the nuclei at rest. A real collision can be too fast to stay in that state, and can eject electrons, and in a solid the neighbours change the last few eV.", "method": "All-electron calculations in PySCF, spin-unrestricted, with scalar relativity (spin-free X2C), Gaussian nuclei, density fitting and no spin–orbit coupling. The basis is Dyall's uncontracted all-electron triple-zeta one, to which we added even-tempered diffuse functions, and d and f functions in its gaps. It has no counterpoise correction. Of the functionals, r²SCAN is the main one, and only ωB97M-V has a term for dispersion.", "search": "At each distance r²SCAN searched the spins and the numbers of filled σ, π, δ and φ orbitals, in the like double-zeta basis, with real orbitals and the symmetry C2v. It moved one electron at a time, tried the neighbouring distances' configurations and orbitals, and tried opposite spins on the two atoms. The other methods ranked up to twelve of its configurations within 2 eV of its lowest, in that basis. Its own lowest few and each of theirs were then run in the triple-zeta basis, where each method gives its lowest. They all start from r²SCAN's orbitals, so they can miss a state that it puts higher or lacks, as where Hartree–Fock would part the two spins further, or slide into another of the same symmetry. No solution's stability was tested, so one may be a saddle point, and too high. For each free atom, up to eight within 2 eV were run in every method. A d-block atom was also run from every high-spin filling of its s and d orbitals, and of their hybrids. Under about 100 eV, Hartree–Fock then made a like search of its own for the pair, and gives the lower of its two results. MP2 and CCSD(T) weren't run on that search's states.", "correlated_methods": "CCSD(T) is unrestricted MP2 in the triple-zeta basis, plus the difference between CCSD(T) and MP2 in the double-zeta one, without its highest empty orbitals. For the pair it's the lowest over the configurations that are lowest in r²SCAN, ωB97M-V or MP2. A run with an amplitude over 0.6 has broken down, and isn't counted, for the pair or for an atom. CCSD(T) also needs the same Hartree–Fock determinant in both bases. So under 100 eV it isn't given where a jump in the difference between their MP2 correlation energies suggests otherwise, as at about 0.2% of points. MP2 and CCSD(T) correlate the outer 32 of the 44 electrons, and are given only at distances where a gap still lies between those and the rest. In MP2 tests of four heavy pairs that freeze shallow shells, that raised the repulsion by up to 4% at 20 to 110 eV, and by up to 16% at a few eV.", "formulas": "ZBL, Kr–C and Molière aren't calculations of this pair. They're the general screened Coulomb formulas that simulators of sputtering and implantation use, with the last two on Firsov's screening length, as in SDTrimSP's manual (Mutzke et al., report IPP 2019-02).", "numerical_checks": "A sample of 89 pairs was searched again, about twice as widely. Atoms with open d shells are the hardest to search, and there is one such atom in 39 of those pairs, and two in 14. Of the sample's 1845 distances, the second search was over 0.05 eV lower at 5 (at worst by 0.08 eV, for Mg–La at 2.2 Å, or 4% of its energy of 2.11 eV), and the first at 4 (at worst by 0.12 eV, for Br–Zr at 2 Å, or 7.1% of its energy of -1.67 eV). At 24 test geometries of 12 pairs, a much finer grid, exact integrals on the same density, and dropping fewer nearly dependent functions each moved r²SCAN's repulsion by at most 0.004 eV, and at most 0.7%.", "lab_check": "This sort of pair hasn't been checked against measurements, which we have only for pairs of noble gases. Pairs of noble gases missed our check against 26 curves of 14 pairs, which were fitted to the scattering of fast beams between 1954 and 1974, and mostly come from one review (Leonas, Sov. Phys. Usp. 15, 266 (1973)). At the middles of those curves, from 0.4 to 78 eV, r²SCAN's closest approach is off by a mean 5.4% (the mark was 5%, the signed mean is +3.7% and the worst 13%), CCSD(T)'s by 5.4% and the ZBL formula's by 9.7%. In its changes between pairs, of a mean 0.61 Å, r²SCAN is off by 21% (the mark was a third), with the right sign in 219 of the 222 over 0.1 Å.", "doubts": ["Some of these results are doubtful; see the notes after them."], "free_atoms_in_r²SCAN": {"K": {"spin": 1, "highest_filled_level_eV": -2.59}, "Mn": {"spin": 5, "highest_filled_level_eV": -4.55}}, "energies_eV": [{"distance_Å": 0.2, "r²SCAN": 9060.1, "LDA": 9040.7, "PBE0": 9057.3, "ωB97M-V": 9061.7, "Hartree–Fock": 9073.4, "MP2": 9064.5, "CCSD(T)": 9065.8, "ZBL": 8864.6, "Kr–C": 9002.8, "Molière": 8711.2}, {"distance_Å": 0.25, "r²SCAN": 5669.8, "LDA": 5654.4, "PBE0": 5667.3, "ωB97M-V": 5671.0, "Hartree–Fock": 5678.7, "MP2": 5672.1, "CCSD(T)": 5673.1, "ZBL": 5508.4, "Kr–C": 5667.3, "Molière": 5579.3}, {"distance_Å": 0.3, "r²SCAN": 3702.7, "LDA": 3689.3, "PBE0": 3701.9, "ωB97M-V": 3704.6, "Hartree–Fock": 3715.6, "MP2": 3703.0, "CCSD(T)": 3706.1, "ZBL": 3619.8, "Kr–C": 3773.8, "Molière": 3813.3}, {"distance_Å": 0.35, "r²SCAN": 2490.9, "LDA": 2478.9, "PBE0": 2489.8, "ωB97M-V": 2492.3, "Hartree–Fock": 2500.6, "MP2": 2492.0, "CCSD(T)": 2493.7, "ZBL": 2479.4, "Kr–C": 2614.5, "Molière": 2728.6}, {"distance_Å": 0.4, "r²SCAN": 1730.6, "LDA": 1720.1, "PBE0": 1729.5, "ωB97M-V": 1731.9, "Hartree–Fock": 1738.7, "MP2": 1731.5, "CCSD(T)": 1733.0, "ZBL": 1754.1, "Kr–C": 1866.3, "Molière": 2018.2}, {"distance_Å": 0.45, "r²SCAN": 1246.0, "LDA": 1236.7, "PBE0": 1245.2, "ωB97M-V": 1247.3, "Hartree–Fock": 1253.6, "MP2": 1246.8, "CCSD(T)": 1248.2, "ZBL": 1273.9, "Kr–C": 1364.2, "Molière": 1529.6}, {"distance_Å": 0.5, "r²SCAN": 926.9, "LDA": 919.0, "PBE0": 926.5, "ωB97M-V": 928.3, "Hartree–Fock": 934.3, "MP2": 927.8, "CCSD(T)": 929.2, "ZBL": 945.2, "Kr–C": 1016.9, "Molière": 1180.6}, {"distance_Å": 0.6, "r²SCAN": 532.0, "LDA": 525.8, "PBE0": 532.2, "ωB97M-V": 533.5, "Hartree–Fock": 541.5, "MP2": 532.0, "CCSD(T)": 534.4, "ZBL": 547.6, "Kr–C": 592.3, "Molière": 731.2}, {"distance_Å": 0.7, "r²SCAN": 294.3, "LDA": 289.1, "PBE0": 294.7, "ωB97M-V": 295.7, "Hartree–Fock": 303.9, "MP2": 293.4, "CCSD(T)": 296.3, "ZBL": 334.1, "Kr–C": 362.7, "Molière": 469.1}, {"distance_Å": 0.8, "r²SCAN": 171.0, "LDA": 166.3, "PBE0": 171.5, "ωB97M-V": 172.3, "Hartree–Fock": 181.0, "MP2": 169.5, "CCSD(T)": 172.8, "ZBL": 211.9, "Kr–C": 230.7, "Molière": 308.1}, {"distance_Å": 0.9, "r²SCAN": 108.5, "LDA": 103.9, "PBE0": 109.0, "ωB97M-V": 109.6, "Hartree–Fock": 118.8, "MP2": 106.6, "CCSD(T)": 110.1, "ZBL": 138.4, "Kr–C": 151.2, "Molière": 205.9}, {"distance_Å": 1.0, "r²SCAN": 71.53, "LDA": 68.0, "PBE0": 72.17, "ωB97M-V": 72.86, "Hartree–Fock": 80.96, "MP2": 70.76, "CCSD(T)": 73.59, "ZBL": 92.6, "Kr–C": 101.4, "Molière": 139.4}, {"distance_Å": 1.1, "r²SCAN": 47.28, "LDA": 44.14, "PBE0": 48.01, "ωB97M-V": 48.61, "Hartree–Fock": 56.58, "MP2": 46.71, "CCSD(T)": 49.37, "ZBL": 63.21, "Kr–C": 69.27, "Molière": 95.33}, {"distance_Å": 1.2, "r²SCAN": 31.72, "LDA": 28.59, "PBE0": 32.25, "ωB97M-V": 32.73, "Hartree–Fock": 40.58, "MP2": 30.91, "CCSD(T)": 33.5, "ZBL": 43.91, "Kr–C": 48.01, "Molière": 65.75}, {"distance_Å": 1.3, "r²SCAN": 21.27, "LDA": 18.36, "PBE0": 21.85, "ωB97M-V": 22.26, "Hartree–Fock": 29.31, "MP2": 20.84, "CCSD(T)": 23.04, "ZBL": 30.98, "Kr–C": 33.66, "Molière": 45.67}, {"distance_Å": 1.4, "r²SCAN": 14.45, "LDA": 11.75, "PBE0": 15.04, "ωB97M-V": 15.36, "Hartree–Fock": 21.61, "MP2": 14.71, "CCSD(T)": 16.19, "ZBL": 22.17, "Kr–C": 23.81, "Molière": 31.91}, {"distance_Å": 1.5, "r²SCAN": 10.1, "LDA": 7.585, "PBE0": 10.64, "ωB97M-V": 10.89, "Hartree–Fock": 16.26, "MP2": 10.45, "CCSD(T)": 11.67, "ZBL": 16.07, "Kr–C": 16.97, "Molière": 22.41}, {"distance_Å": 1.6, "r²SCAN": 7.19, "LDA": 5.043, "PBE0": 7.717, "ωB97M-V": 8.032, "Hartree–Fock": 12.52, "MP2": 7.984, "CCSD(T)": 8.612, "ZBL": 11.79, "Kr–C": 12.17, "Molière": 15.81}, {"distance_Å": 1.8, "r²SCAN": 3.836, "LDA": 2.396, "PBE0": 4.301, "ωB97M-V": 4.511, "Hartree–Fock": 7.752, "MP2": 5.494, "CCSD(T)": 5.601, "ZBL": 6.563, "Kr–C": 6.355, "Molière": 7.958}, {"distance_Å": 2.0, "r²SCAN": 2.244, "LDA": 1.131, "PBE0": 2.643, "ωB97M-V": 2.79, "Hartree–Fock": 4.97, "MP2": 3.779, "CCSD(T)": 3.84, "ZBL": 3.794, "Kr–C": 3.368, "Molière": 4.055}, {"distance_Å": 2.2, "r²SCAN": 1.333, "LDA": 0.449, "PBE0": 1.705, "ωB97M-V": 1.833, "Hartree–Fock": 3.334, "MP2": 2.725, "CCSD(T)": 2.451, "ZBL": 2.264, "Kr–C": 1.805, "Molière": 2.088}, {"distance_Å": 2.4, "r²SCAN": 0.75, "LDA": 0.018, "PBE0": 1.11, "ωB97M-V": 1.255, "Hartree–Fock": 2.292, "MP2": 1.712, "CCSD(T)": 1.716, "ZBL": 1.387, "Kr–C": 0.976, "Molière": 1.084}, {"distance_Å": 2.6, "r²SCAN": 0.378, "LDA": -0.237, "PBE0": 0.726, "ωB97M-V": 0.908, "Hartree–Fock": 1.576, "MP2": 1.009, "CCSD(T)": 1.011, "ZBL": 0.868, "Kr–C": 0.532, "Molière": 0.566}, {"distance_Å": 2.8, "r²SCAN": 0.162, "LDA": -0.405, "PBE0": 0.458, "ωB97M-V": 0.545, "Hartree–Fock": 1.019, "MP2": 0.54, "CCSD(T)": 0.533, "ZBL": 0.552, "Kr–C": 0.291, "Molière": 0.298}, {"distance_Å": 3.0, "r²SCAN": 0.039, "LDA": -0.551, "PBE0": 0.139, "ωB97M-V": 0.235, "Hartree–Fock": 0.631, "MP2": 0.247, "CCSD(T)": 0.227, "ZBL": 0.355, "Kr–C": 0.161, "Molière": 0.157}, {"distance_Å": 3.25, "r²SCAN": -0.154, "LDA": -0.627, "PBE0": -0.086, "ωB97M-V": 0.019, "Hartree–Fock": 0.324, "MP2": 0.05, "CCSD(T)": 0.014, "ZBL": 0.208, "Kr–C": 0.077, "Molière": 0.071}], "closest_approach": {"about": "The turning point of a head-on collision with that energy in the centre-of-mass frame, by interpolating each method's energies.", "values": [{"energy_eV": 1, "distance_Å": {"r²SCAN": 2.303, "LDA": 2.031, "PBE0": 2.449, "ωB97M-V": 2.546, "Hartree–Fock": 2.808, "MP2": 2.603, "CCSD(T)": 2.604, "ZBL": 2.539, "Kr–C": 2.392, "Molière": 2.425}, "formulas'_errors_in_%_of_r²SCAN's_distance": {"ZBL": 10.2, "Kr–C": 3.9, "Molière": 5.3}, "of_the_methods_but_Hartree–Fock": {"spread_in_%_of_r²SCAN's_distance": 24.9, "against_ZBL": "they disagree on the sign"}}, {"energy_eV": 3, "distance_Å": {"r²SCAN": 1.889, "LDA": 1.738, "PBE0": 1.946, "ωB97M-V": 1.968, "Hartree–Fock": 2.256, "MP2": 2.145, "CCSD(T)": 2.109, "ZBL": 2.09, "Kr–C": 2.037, "Molière": 2.09}, "formulas'_errors_in_%_of_r²SCAN's_distance": {"ZBL": 10.6, "Kr–C": 7.8, "Molière": 10.6}, "of_the_methods_but_Hartree–Fock": {"spread_in_%_of_r²SCAN's_distance": 21.5, "against_ZBL": "they disagree on the sign"}}, {"energy_eV": 10, "distance_Å": {"r²SCAN": 1.503, "LDA": 1.436, "PBE0": 1.519, "ωB97M-V": 1.527, "Hartree–Fock": 1.691, "MP2": 1.515, "CCSD(T)": 1.549, "ZBL": 1.655, "Kr–C": 1.66, "Molière": 1.733}, "formulas'_errors_in_%_of_r²SCAN's_distance": {"ZBL": 10.1, "Kr–C": 10.5, "Molière": 15.3}, "of_the_methods_but_Hartree–Fock": {"spread_in_%_of_r²SCAN's_distance": 7.5, "against_ZBL": "all stop the atoms closer together"}}, {"energy_eV": 30, "distance_Å": {"r²SCAN": 1.214, "LDA": 1.189, "PBE0": 1.218, "ωB97M-V": 1.222, "Hartree–Fock": 1.293, "MP2": 1.207, "CCSD(T)": 1.229, "ZBL": 1.309, "Kr–C": 1.333, "Molière": 1.417}, "formulas'_errors_in_%_of_r²SCAN's_distance": {"ZBL": 7.9, "Kr–C": 9.8, "Molière": 16.8}, "of_the_methods_but_Hartree–Fock": {"spread_in_%_of_r²SCAN's_distance": 3.3, "against_ZBL": "all stop the atoms closer together"}}, {"energy_eV": 100, "distance_Å": {"r²SCAN": 0.919, "LDA": 0.909, "PBE0": 0.92, "ωB97M-V": 0.922, "Hartree–Fock": 0.944, "MP2": 0.915, "CCSD(T)": 0.923, "ZBL": 0.98, "Kr–C": 1.004, "Molière": 1.087}, "formulas'_errors_in_%_of_r²SCAN's_distance": {"ZBL": 6.7, "Kr–C": 9.2, "Molière": 18.3}, "of_the_methods_but_Hartree–Fock": {"spread_in_%_of_r²SCAN's_distance": 1.6, "against_ZBL": "all stop the atoms closer together"}}, {"energy_eV": 300, "distance_Å": {"r²SCAN": 0.697, "LDA": 0.694, "PBE0": 0.697, "ωB97M-V": 0.697, "Hartree–Fock": 0.702, "MP2": 0.696, "CCSD(T)": 0.698, "ZBL": 0.723, "Kr–C": 0.741, "Molière": 0.807}, "formulas'_errors_in_%_of_r²SCAN's_distance": {"ZBL": 3.8, "Kr–C": 6.4, "Molière": 15.8}, "of_the_methods_but_Hartree–Fock": {"spread_in_%_of_r²SCAN's_distance": 0.6, "against_ZBL": "all stop the atoms closer together"}}, {"energy_eV": 1000, "distance_Å": {"r²SCAN": 0.4869, "LDA": 0.4855, "PBE0": 0.4868, "ωB97M-V": 0.4872, "Hartree–Fock": 0.4882, "MP2": 0.4871, "CCSD(T)": 0.4873, "ZBL": 0.4903, "Kr–C": 0.503, "Molière": 0.534}, "formulas'_errors_in_%_of_r²SCAN's_distance": {"ZBL": 0.7, "Kr–C": 3.3, "Molière": 9.6}, "of_the_methods_but_Hartree–Fock": {"spread_in_%_of_r²SCAN's_distance": 0.4, "against_ZBL": "all stop the atoms closer together"}}, {"energy_eV": 3000, "distance_Å": {"r²SCAN": 0.3261, "LDA": 0.3255, "PBE0": 0.326, "ωB97M-V": 0.3261, "Hartree–Fock": 0.3265, "MP2": 0.3261, "CCSD(T)": 0.3262, "ZBL": 0.3242, "Kr–C": 0.3307, "Molière": 0.3353}, "formulas'_errors_in_%_of_r²SCAN's_distance": {"ZBL": -0.6, "Kr–C": 1.4, "Molière": 2.8}, "of_the_methods_but_Hartree–Fock": {"spread_in_%_of_r²SCAN's_distance": 0.2, "against_ZBL": "all stop the atoms farther apart"}}]}, "momentum_transfer_cross_section": {"about": "The classical scattering integral of 1 − cos θ over the impact area, at that energy in the centre-of-mass frame, by our own quadrature. A calculated curve counts only where it's positive, so the pair's attraction is left out. The nuclear stopping is the energy that the moving atom loses to one at rest, integrated over the impact area, and so is that area times half its loss in a head-on collision. It's for the elements' mean masses, and leaves out electronic stopping.", "values": [{"energy_eV": 100, "area_Å²": {"r²SCAN": 3.17, "LDA": 3.1, "PBE0": 3.18, "ωB97M-V": 3.19, "Hartree–Fock": 3.41, "MP2": 3.13, "CCSD(T)": 3.2, "ZBL": 3.62, "Kr–C": 3.79, "Molière": 4.4}, "formulas'_errors_in_%_of_r²SCAN's_area": {"ZBL": 14.2, "Kr–C": 19.7, "Molière": 38.9}, "nuclear_stopping": {"K on Mn": {"energy_in_the_laboratory_eV": 171, "eV_Å²": {"r²SCAN": 264.0, "ZBL": 301.0}}, "Mn on K": {"energy_in_the_laboratory_eV": 241, "eV_Å²": {"r²SCAN": 370.0, "ZBL": 423.0}}}}, {"energy_eV": 300, "area_Å²": {"r²SCAN": 1.83, "LDA": 1.81, "PBE0": 1.83, "ωB97M-V": 1.83, "Hartree–Fock": 1.88, "MP2": 1.82, "CCSD(T)": 1.83, "ZBL": 2.04, "Kr–C": 2.14, "Molière": 2.54}, "formulas'_errors_in_%_of_r²SCAN's_area": {"ZBL": 11.4, "Kr–C": 17.1, "Molière": 38.9}, "nuclear_stopping": {"K on Mn": {"energy_in_the_laboratory_eV": 514, "eV_Å²": {"r²SCAN": 456.0, "ZBL": 509.0}}, "Mn on K": {"energy_in_the_laboratory_eV": 722, "eV_Å²": {"r²SCAN": 641.0, "ZBL": 715.0}}}}, {"energy_eV": 1000, "area_Å²": {"r²SCAN": 0.96, "LDA": 0.955, "PBE0": 0.96, "ωB97M-V": 0.961, "Hartree–Fock": 0.966, "MP2": 0.96, "CCSD(T)": 0.961, "ZBL": 0.984, "Kr–C": 1.04, "Molière": 1.2}, "formulas'_errors_in_%_of_r²SCAN's_area": {"ZBL": 2.4, "Kr–C": 7.8, "Molière": 25.2}, "nuclear_stopping": {"K on Mn": {"energy_in_the_laboratory_eV": 1712, "eV_Å²": {"r²SCAN": 799.0, "ZBL": 818.0}}, "Mn on K": {"energy_in_the_laboratory_eV": 2405, "eV_Å²": {"r²SCAN": 1120.0, "ZBL": 1150.0}}}}, {"energy_eV": 3000, "area_Å²": {"r²SCAN": 0.453, "LDA": 0.452, "PBE0": 0.453, "ωB97M-V": 0.453, "Hartree–Fock": 0.454, "MP2": 0.453, "CCSD(T)": 0.454, "ZBL": 0.455, "Kr–C": 0.477, "Molière": 0.514}, "formulas'_errors_in_%_of_r²SCAN's_area": {"ZBL": 0.3, "Kr–C": 5.1, "Molière": 13.5}, "nuclear_stopping": {"K on Mn": {"energy_in_the_laboratory_eV": 5135, "eV_Å²": {"r²SCAN": 1130.0, "ZBL": 1130.0}}, "Mn on K": {"energy_in_the_laboratory_eV": 7215, "eV_Å²": {"r²SCAN": 1590.0, "ZBL": 1590.0}}}}]}, "electronic_states": {"about": "In r²SCAN. The screening is the energy as a share of the bare nuclei's repulsion. The spin is the excess of electrons with one spin over those with the other, or 2S. Where S² is well over S(S + 1), the determinant mixes several spin states, and its spin needn't be the true ground state's. Other methods' spins are given where their lowest configuration's differs. A dipole is positive if the second atom's end is. The next configuration's energy is over the lowest's, and is given only where one that was run lies within 1 eV. It has to differ in its numbers of σ, π, δ or φ electrons, or of doubly filled orbitals.", "values": [{"distance_Å": 0.2, "screening": 0.265, "electrons": "20 σ, 20 π, 4 δ", "spin": 0, "S²": 0.0, "highest_filled_level_eV": -6.31, "dipole_D": -3.54, "starts_tried": 4}, {"distance_Å": 0.25, "screening": 0.207, "electrons": "20 σ, 20 π, 4 δ", "spin": 0, "S²": 0.0, "highest_filled_level_eV": -6.3, "dipole_D": -3.91, "starts_tried": 6}, {"distance_Å": 0.3, "screening": 0.162, "electrons": "20 σ, 20 π, 4 δ", "spin": 0, "S²": 0.0, "highest_filled_level_eV": -4.89, "dipole_D": -4.57, "starts_tried": 9}, {"distance_Å": 0.35, "screening": 0.127, "electrons": "20 σ, 20 π, 4 δ", "spin": 0, "S²": 0.0, "highest_filled_level_eV": -4.25, "dipole_D": -3.46, "starts_tried": 7}, {"distance_Å": 0.4, "screening": 0.101, "electrons": "20 σ, 20 π, 4 δ", "spin": 0, "S²": 0.0, "highest_filled_level_eV": -4.18, "dipole_D": -2.98, "starts_tried": 7}, {"distance_Å": 0.45, "screening": 0.082, "electrons": "20 σ, 20 π, 4 δ", "spin": 0, "S²": 0.0, "highest_filled_level_eV": -4.21, "dipole_D": -2.83, "starts_tried": 7}, {"distance_Å": 0.5, "screening": 0.0678, "electrons": "20 σ, 20 π, 4 δ", "spin": 0, "S²": 0.0, "highest_filled_level_eV": -4.28, "dipole_D": -2.59, "starts_tried": 6}, {"distance_Å": 0.6, "screening": 0.0467, "electrons": "20 σ, 20 π, 4 δ", "spin": 0, "S²": 0.0, "highest_filled_level_eV": -4.81, "dipole_D": 2.45, "starts_tried": 6}, {"distance_Å": 0.7, "screening": 0.0301, "electrons": "20 σ, 20 π, 4 δ", "spin": 0, "S²": 0.0, "highest_filled_level_eV": -6.59, "dipole_D": 3.15, "starts_tried": 5}, {"distance_Å": 0.8, "screening": 0.02, "electrons": "20 σ, 20 π, 4 δ", "spin": 0, "S²": 0.0, "highest_filled_level_eV": -6.03, "dipole_D": 2.28, "starts_tried": 8}, {"distance_Å": 0.9, "screening": 0.0143, "electrons": "20 σ, 20 π, 4 δ", "spin": 0, "S²": 0.0, "highest_filled_level_eV": -5.47, "dipole_D": 1.44, "spin_in_other_methods": {"Hartree–Fock": 2}, "next_configuration_eV": 0.82, "starts_tried": 13}, {"distance_Å": 1.0, "screening": 0.0105, "electrons": "22 σ, 19 π, 3 δ", "spin": 2, "S²": 2.0, "highest_filled_level_eV": -4.86, "dipole_D": 1.33, "next_configuration_eV": 0.15, "starts_tried": 21}, {"distance_Å": 1.1, "screening": 0.0076, "electrons": "22 σ, 19 π, 3 δ", "spin": 2, "S²": 2.0, "highest_filled_level_eV": -4.13, "dipole_D": 1.34, "next_configuration_eV": 0.36, "starts_tried": 21}, {"distance_Å": 1.2, "screening": 0.00556, "electrons": "22 σ, 20 π, 2 δ", "spin": 0, "S²": 1.0, "highest_filled_level_eV": -4.3, "dipole_D": 1.04, "spin_in_other_methods": {"LDA": 2, "PBE0": 2, "ωB97M-V": 2, "Hartree–Fock": 4, "MP2": 2, "CCSD(T)": 2}, "next_configuration_eV": 0.02, "starts_tried": 20}, {"distance_Å": 1.3, "screening": 0.00404, "electrons": "22 σ, 20 π, 2 δ", "spin": 0, "S²": 1.0, "highest_filled_level_eV": -3.82, "dipole_D": 0.34, "spin_in_other_methods": {"LDA": 2, "PBE0": 2, "ωB97M-V": 2, "Hartree–Fock": 4, "MP2": 2, "CCSD(T)": 2}, "next_configuration_eV": 0.23, "starts_tried": 23}, {"distance_Å": 1.4, "screening": 0.00296, "electrons": "22 σ, 20 π, 2 δ", "spin": 0, "S²": 1.0, "highest_filled_level_eV": -3.49, "dipole_D": -0.47, "spin_in_other_methods": {"LDA": 2, "PBE0": 2, "ωB97M-V": 2, "Hartree–Fock": 4, "MP2": 2, "CCSD(T)": 2}, "next_configuration_eV": 0.32, "starts_tried": 23}, {"distance_Å": 1.5, "screening": 0.00221, "electrons": "22 σ, 20 π, 2 δ", "spin": 2, "S²": 2.16, "highest_filled_level_eV": -2.97, "dipole_D": -1.72, "spin_in_other_methods": {"Hartree–Fock": 4}, "next_configuration_eV": 0.2, "starts_tried": 30}, {"distance_Å": 1.6, "screening": 0.00168, "electrons": "23 σ, 19 π, 2 δ", "spin": 4, "S²": 6.05, "highest_filled_level_eV": -3.12, "dipole_D": -4.9, "spin_in_other_methods": {"LDA": 2, "MP2": 2}, "next_configuration_eV": 0.13, "starts_tried": 22}, {"distance_Å": 1.8, "screening": 0.00101, "electrons": "23 σ, 19 π, 2 δ", "spin": 4, "S²": 6.14, "highest_filled_level_eV": -2.96, "dipole_D": -5.21, "spin_in_other_methods": {"Hartree–Fock": 6}, "next_configuration_eV": 0.44, "starts_tried": 16}, {"distance_Å": 2.0, "screening": 0.000656, "electrons": "23 σ, 19 π, 2 δ", "spin": 4, "S²": 6.23, "highest_filled_level_eV": -2.71, "dipole_D": -5.33, "spin_in_other_methods": {"Hartree–Fock": 6}, "next_configuration_eV": 0.55, "starts_tried": 17}, {"distance_Å": 2.2, "screening": 0.000429, "electrons": "23 σ, 19 π, 2 δ", "spin": 4, "S²": 6.32, "highest_filled_level_eV": -2.4, "dipole_D": -5.46, "spin_in_other_methods": {"Hartree–Fock": 6, "MP2": 6}, "next_configuration_eV": 0.46, "starts_tried": 18}, {"distance_Å": 2.4, "screening": 0.000263, "electrons": "23 σ, 19 π, 2 δ", "spin": 4, "S²": 6.42, "highest_filled_level_eV": -2.14, "dipole_D": -5.59, "spin_in_other_methods": {"Hartree–Fock": 6, "MP2": 6, "CCSD(T)": 6}, "next_configuration_eV": 0.37, "starts_tried": 22}, {"distance_Å": 2.6, "screening": 0.000144, "electrons": "23 σ, 19 π, 2 δ", "spin": 4, "S²": 6.51, "highest_filled_level_eV": -1.96, "dipole_D": -5.74, "spin_in_other_methods": {"Hartree–Fock": 6, "MP2": 6, "CCSD(T)": 6}, "next_configuration_eV": 0.26, "starts_tried": 22}, {"distance_Å": 2.8, "screening": 6.64e-05, "electrons": "23 σ, 19 π, 2 δ", "spin": 4, "S²": 6.59, "highest_filled_level_eV": -1.83, "dipole_D": -5.91, "spin_in_other_methods": {"PBE0": 6, "ωB97M-V": 6, "Hartree–Fock": 6, "MP2": 6, "CCSD(T)": 6}, "next_configuration_eV": 0.13, "starts_tried": 22}, {"distance_Å": 3.0, "screening": 1.7e-05, "electrons": "24 σ, 18 π, 2 δ", "spin": 4, "S²": 6.66, "highest_filled_level_eV": -2.28, "dipole_D": -1.81, "spin_in_other_methods": {"PBE0": 6, "ωB97M-V": 6, "Hartree–Fock": 6, "MP2": 6, "CCSD(T)": 6}, "next_configuration_eV": 0.02, "starts_tried": 22}, {"distance_Å": 3.25, "screening": -7.32e-05, "electrons": "24 σ, 18 π, 2 δ", "spin": 6, "S²": 12.03, "highest_filled_level_eV": -2.6, "dipole_D": -2.44, "spin_in_other_methods": {"LDA": 4}, "next_configuration_eV": 0.01, "starts_tried": 23}]}, "convergence_with_the_basis": [{"distance_Å": 0.35, "r²SCAN_eV": {"double_zeta": 2520.3, "triple_zeta": 2490.9, "quadruple_zeta": 2489.1}, "triple_over_quadruple_in_%": 0.1}, {"distance_Å": 0.7, "r²SCAN_eV": {"double_zeta": 300.1, "triple_zeta": 294.3, "quadruple_zeta": 293.8}, "triple_over_quadruple_in_%": 0.2}, {"distance_Å": 1.2, "r²SCAN_eV": {"double_zeta": 32.9, "triple_zeta": 31.72, "quadruple_zeta": 31.62}, "triple_over_quadruple_in_%": 0.3}, {"distance_Å": 2.0, "r²SCAN_eV": {"double_zeta": 2.316, "triple_zeta": 2.244, "quadruple_zeta": 2.227}, "triple_over_quadruple_in_%": 0.8}], "against_VASP": {"about": "How close VASP's PAW files can come. These are other runs than those above: r²SCAN without spin and with Fermi smearing of 0.3 eV, for the pair and its atoms, so that both codes treat spin and occupations alike. The values are free energies. VASP had its PBE-made files, a cubic box of 11 Å and the stated cutoff. Its error is against PySCF with all electrons, and includes those of its frozen cores, its overlapping spheres, its cutoff and its box, and that of PySCF's basis. The box's reached 3.5% in tests with Cs, at 3 eV. VASP's error is given as a percentage only where the all-electron repulsion is over 3 eV. A null is a run that didn't converge or finish, as VASP's may not where its spheres overlap far.", "values": [{"distance_Å": 0.8, "all_electrons_eV": 166.5, "VASP_eV": {"K_pv and Mn at 400 eV": 164.4, "K_sv and Mn_pv at 400 eV": 246.2, "K_sv_GW and Mn_sv_GW at 900 eV": 243.5}, "error_in_%": {"K_pv and Mn at 400 eV": -1.2, "K_sv and Mn_pv at 400 eV": 47.9, "K_sv_GW and Mn_sv_GW at 900 eV": 46.3}}, {"distance_Å": 0.9, "all_electrons_eV": 103.8, "VASP_eV": {"K_pv and Mn at 400 eV": 108.8, "K_sv and Mn_pv at 400 eV": 149.0, "K_sv_GW and Mn_sv_GW at 900 eV": 150.8}, "error_in_%": {"K_pv and Mn at 400 eV": 4.8, "K_sv and Mn_pv at 400 eV": 43.6, "K_sv_GW and Mn_sv_GW at 900 eV": 45.3}}, {"distance_Å": 1.0, "all_electrons_eV": 66.88, "VASP_eV": {"K_pv and Mn at 400 eV": 71.62, "K_sv and Mn_pv at 400 eV": 95.26, "K_sv_GW and Mn_sv_GW at 900 eV": 92.28}, "error_in_%": {"K_pv and Mn at 400 eV": 7.1, "K_sv and Mn_pv at 400 eV": 42.4, "K_sv_GW and Mn_sv_GW at 900 eV": 38.0}}, {"distance_Å": 1.1, "all_electrons_eV": 42.81, "VASP_eV": {"K_pv and Mn at 400 eV": 47.02, "K_sv and Mn_pv at 400 eV": 63.2, "K_sv_GW and Mn_sv_GW at 900 eV": 55.4}, "error_in_%": {"K_pv and Mn at 400 eV": 9.8, "K_sv and Mn_pv at 400 eV": 47.6, "K_sv_GW and Mn_sv_GW at 900 eV": 29.4}}, {"distance_Å": 1.2, "all_electrons_eV": 27.3, "VASP_eV": {"K_pv and Mn at 400 eV": 30.71, "K_sv and Mn_pv at 400 eV": 40.51, "K_sv_GW and Mn_sv_GW at 900 eV": 32.71}, "error_in_%": {"K_pv and Mn at 400 eV": 12.5, "K_sv and Mn_pv at 400 eV": 48.4, "K_sv_GW and Mn_sv_GW at 900 eV": 19.8}}, {"distance_Å": 1.3, "all_electrons_eV": 17.08, "VASP_eV": {"K_pv and Mn at 400 eV": 19.82, "K_sv and Mn_pv at 400 eV": 24.52, "K_sv_GW and Mn_sv_GW at 900 eV": 19.18}, "error_in_%": {"K_pv and Mn at 400 eV": 16.1, "K_sv and Mn_pv at 400 eV": 43.6, "K_sv_GW and Mn_sv_GW at 900 eV": 12.3}}, {"distance_Å": 1.4, "all_electrons_eV": 10.39, "VASP_eV": {"K_pv and Mn at 400 eV": 12.53, "K_sv and Mn_pv at 400 eV": 14.21, "K_sv_GW and Mn_sv_GW at 900 eV": 11.11}, "error_in_%": {"K_pv and Mn at 400 eV": 20.6, "K_sv and Mn_pv at 400 eV": 36.9, "K_sv_GW and Mn_sv_GW at 900 eV": 7.0}}, {"distance_Å": 1.5, "all_electrons_eV": 6.104, "VASP_eV": {"K_pv and Mn at 400 eV": 7.693, "K_sv and Mn_pv at 400 eV": 8.026, "K_sv_GW and Mn_sv_GW at 900 eV": 6.312}, "error_in_%": {"K_pv and Mn at 400 eV": 26.0, "K_sv and Mn_pv at 400 eV": 31.5, "K_sv_GW and Mn_sv_GW at 900 eV": 3.4}}, {"distance_Å": 1.6, "all_electrons_eV": 3.436, "VASP_eV": {"K_pv and Mn at 400 eV": 4.571, "K_sv and Mn_pv at 400 eV": 4.444, "K_sv_GW and Mn_sv_GW at 900 eV": 3.489}, "error_in_%": {"K_pv and Mn at 400 eV": 33.0, "K_sv and Mn_pv at 400 eV": 29.3, "K_sv_GW and Mn_sv_GW at 900 eV": 1.5}}, {"distance_Å": 1.8, "all_electrons_eV": 0.872, "VASP_eV": {"K_pv and Mn at 400 eV": 1.451, "K_sv and Mn_pv at 400 eV": 1.234, "K_sv_GW and Mn_sv_GW at 900 eV": 0.903}}, {"distance_Å": 2.0, "all_electrons_eV": -0.021, "VASP_eV": {"K_pv and Mn at 400 eV": 0.295, "K_sv and Mn_pv at 400 eV": 0.142, "K_sv_GW and Mn_sv_GW at 900 eV": 0.017}}]}, "notes_on_the_results": {"doubts": ["At 2, 2.2 Å a coupled-cluster amplitude is over 0.25, so one determinant describes the pair poorly, and MP2 and CCSD(T) are less sure there."]}, "run_times": ["a free atom's levels in PySCF, in r²SCAN and then Hartree–Fock, to choose its frozen core, 2 runs (1 atoms): 3 to 7 s each on 16 vCPUs (AMD EPYC).", "all-electron runs of a free atom in PySCF: a search of its configurations in r²SCAN, and then LDA, PBE0, ωB97M-V, Hartree–Fock, MP2 and CCSD(T), 2 runs (1 atoms): 16 to 37 s each on 16 vCPUs (AMD EPYC).", "all-electron runs of the pair at each distance in PySCF: a search of its configurations in r²SCAN, and then LDA, PBE0, ωB97M-V, Hartree–Fock, MP2 and CCSD(T) (2 atoms): 5,203 s on 16 vCPUs (AMD EPYC).", "a search of the pair's configurations, in all-electron Hartree–Fock in PySCF (2 atoms): 1,051 s on 16 vCPUs (Intel Xeon).", "all-electron runs of a free atom in PySCF, from each high-spin filling of its s and d orbitals: r²SCAN, LDA, PBE0, ωB97M-V, Hartree–Fock, MP2 and CCSD(T) (1 atoms): 79 s on 16 vCPUs (Intel Xeon).", "all-electron r²SCAN single points without spin in PySCF, of the pair and its atoms (2 atoms): 128 s on 16 vCPUs (AMD EPYC)."]}